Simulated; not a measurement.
{"formula": "AgVTeO6", "space_group": "P-31c", "property": "Seebeck coefficient against doping and temperature", "of": {"carriers": "holes"}, "method": {"name": "Boltzmann equation at a constant relaxation time, on r²SCAN's bands with spin–orbit coupling", "program": "The DFT code and BoltzTraP2 26.3.1", "known_error": "In our tests on six undoped semimetals at 300 K, it had the wrong sign in four, and missed the measured coefficients by 9 to 177 μV/K. In later tests with the DFT code on ScAs and WSi₂, whose bands overlap by over 1 eV, it had the right signs, and missed their small coefficients by up to 7 μV/K. In our tests on 18 doped crystals with gaps under 1 eV in r²SCAN, it missed 76 measured coefficients by 24 μV/K in the median, and nine in ten by under 100. Our checks add no k-points between the lines that a note describes, so a value can occasionally be off by several times what they show, above all where many bands cross near an edge, as in a supercell."}, "notes": ["The undoped values hang on the gap, and the coefficient above all on the assumption that electrons and holes have the same relaxation time.", "Each mass is that of one parabolic band with as many holes and the same conductivity or Seebeck coefficient. Those are of the holes alone, and count the undoped crystal's own among them.", "The values without an axis are for grains of all orientations side by side.", "While one sign of carrier conducts, the coefficient depends on how the relaxation time changes with energy, and not on its length. The second set of values has scattering in proportion to the density of states, which in doped crystals missed measurements by more, nearly always falling short, and sometimes had the wrong sign.", "Doping only moves the Fermi level in the static crystal's bands, which is crude at 10²¹ per cm³. Phonon drag and polarons are left out, and whether the crystal can be so doped or so heated isn't calculated.", "The remaining notes are on the crystal's structure and ground state.", "r²SCAN puts Cu's and Ag's filled d levels too high, so such a compound's gap is typically 0.8 to 1.5 eV too narrow, and can close."], "caution": "Some of these results are doubtful; see the notes after them.", "structure": {"cell": {"a": 5.098, "c": 10.062}, "sites": [["Ag", "2b", 0, 0, 0], ["V", "2c", "1/3", "2/3", 0.25], ["Te", "2d", "2/3", "1/3", 0.25], ["O", "12i", 0.0067, 0.3863, 0.1445]], "relaxed_in": "r²SCAN", "starting_structure": "a calculated one from the Alexandria database"}, "values": {"net_doping_per_cm3": [1e+18, 1e+19, 1e+20, 1e+21], "seebeck_coefficient_microvolt_per_K": {"300 K": [-24, 259, 244, 90], "600 K": [-61, -45, 108, 152], "900 K": [-57, -54, -18, 145]}, "seebeck_coefficient_with_scattering_by_density_of_states_microvolt_per_K": {"300 K": [-216, 6, 180, 23], "600 K": [-148, -145, -79, 71], "900 K": [-120, -120, -115, 7]}, "seebeck_coefficient_by_axis_microvolt_per_K": {"a": {"300 K": [-130, 180, 241, 87], "600 K": [-134, -122, 22, 140], "900 K": [-121, -119, -95, 98]}, "c": {"300 K": [415, 412, 248, 95], "600 K": [337, 337, 313, 168], "900 K": [314, 313, 303, 209]}}, "conductivity_over_relaxation_time_1e18_per_ohm_m_s": {"300 K": [0.2, 0.25, 1.7, 13], "600 K": [2.1, 2.1, 2.2, 9.6], "900 K": [5.3, 5.3, 5.1, 8.3]}, "conductivity_over_relaxation_time_by_axis_1e18_per_ohm_m_s": {"a": {"300 K": [0.24, 0.25, 1.5, 12], "600 K": [2.7, 2.6, 2.3, 8.2], "900 K": [6.8, 6.8, 6.2, 7.3]}, "c": {"300 K": [0.11, 0.25, 2.1, 16], "600 K": [0.98, 1.0, 1.9, 12], "900 K": [2.4, 2.4, 3.0, 10]}}, "undoped_seebeck_coefficient_microvolt_per_K": {"300 K": -67, "600 K": -63, "900 K": -58}, "undoped_seebeck_coefficient_with_scattering_by_density_of_states_microvolt_per_K": {"300 K": -230, "600 K": -149, "900 K": -120}, "undoped_seebeck_coefficient_by_axis_microvolt_per_K": {"a": {"300 K": -165, "600 K": -135, "900 K": -121}, "c": {"300 K": 404, "600 K": 337, "900 K": 314}}, "undoped_conductivity_over_relaxation_time_1e18_per_ohm_m_s": {"300 K": 0.2, "600 K": 2.1, "900 K": 5.4}, "undoped_conductivity_over_relaxation_time_by_axis_1e18_per_ohm_m_s": {"a": {"300 K": 0.25, "600 K": 2.7, "900 K": 6.9}, "c": {"300 K": 0.1, "600 K": 0.97, "900 K": 2.3}}, "undoped_carriers_of_each_sign_per_cm3": {"300 K": 4.1e+18, "600 K": 6e+19, "900 K": 2e+20}, "fermi_level_below_the_valence_band_top_eV": {"300 K": [-0.09, -0.06, 0.0, 0.09], "600 K": [-0.11, -0.11, -0.07, 0.05], "900 K": [-0.14, -0.13, -0.12, 0.0]}, "conductivity_mass_in_electron_masses": {"300 K": [1.6, 1.6, 1.6, 2.1], "600 K": [2.4, 2.4, 2.5, 3.0], "900 K": [3.4, 3.4, 3.5, 3.8]}, "seebeck_mass_in_electron_masses": {"300 K": [3.0, 3.0, 3.1, 3.2], "600 K": [3.2, 3.2, 3.2, 3.3], "900 K": [3.2, 3.2, 3.2, 3.1]}, "highest_power_factor_over_relaxation_time_1e10_W_per_m_K2_s": {"300 K": 13, "600 K": 22, "900 K": 17}, "doping_at_that_power_factor_per_cm3": {"300 K": 4e+20, "600 K": 1e+21, "900 K": 1e+21}, "seebeck_coefficient_at_that_power_factor_microvolt_per_K": {"300 K": 151, "600 K": 154, "900 K": 145}, "gap_of_these_bands_eV": 0.15}, "ground_state": {"method": "r²SCAN", "program": "dft", "energy_above_hull_meV_per_atom": 36, "magnetic_order": "none"}, "notes_on_the_results": {"notes": ["The undoped crystal's own electrons and holes change the coefficient by 10 μV/K or more up to 10¹⁹ per cm³ at 300 K, up to 10²⁰ at 600 K and up to 10²¹ at 900 K, and the second set's often at heavier doping and lower temperature too. Those values, of which some even have their sign reversed, hang on the gap, and on giving electrons and holes the same relaxation time. r²SCAN usually makes a gap too narrow. HSE06 gives these bands a gap of 1.08 eV.", "The bands have a gap of 0.15 eV, against a gap of 0.16 eV without spin–orbit coupling. A narrow gap or an overlap can change much with the method, and these results with it.", "Within 0.3 eV of their top, the valence bands have maxima at M (3 valleys), at a point near k = (0.37, −0.18, 0.36) (6 valleys, 0.14 eV lower), at a point near k = (0.33, 0.33, 0.36) (2 valleys, 0.19 eV lower) and at Γ (one valley, 0.25 eV lower). Here k is in the reciprocal axes of the conventional cell. Valleys with a barrier of under 15 meV between them count as one. Where two bands cross, the interpolation can make the crossing look like a valley.", "The sums count the calculated bands' states within 1.2 eV of the band edges, with BoltzTraP2's limit on the Fermi function's argument (fd._FD_XMAX) set to 60. For the second set, our script finds the mean squared velocity at each energy in bins of 0.005 meV, on up to eight randomly shifted k-meshes.", "BoltzTraP2 interpolated the bands from 200 k-points that symmetry leaves distinct, and misses further points near the edges by about 2 meV. The crystal's lattice planes lie up to 10.1 Å apart, so each k-point near a band edge was put on a line of 16 across the zone, at right angles to those planes. As a check, the sums were repeated with lines of half as many, and with a Fourier series that is smoother from one line to the next, and on a coarser mesh of the interpolated bands, each time with other random shifts. That changes the given tables of Seebeck coefficients and conductivities by 4% or less, with a coefficient's size taken as at least 86 μV/K and at most 500.", "The highest power factor is sought among the dopings of 10¹⁷ to 10²¹ per cm³ that give the coefficient the carriers' own sign, and leave the Fermi level within 0.5 eV of the gap. At 900 K it is still rising at one of those limits."]}, "run_times": {"this_property": ["r²SCAN+SOC single point with band energies, 2 runs (18 atoms, 108 k-points): 20 s (bands at 35 k-points) and 37 s (bands at 68 k-points) on 16 vCPUs.", "r²SCAN+SOC single point with band energies (18 atoms, 108 k-points, bands at 143 k-points): 2.2 min on 16 vCPUs (Intel Xeon).", "BoltzTraP2, band interpolation and Boltzmann transport, 4 runs (18 atoms, 11 bands): from 12 s (104 irreducible k-points) to 44 s (200 irreducible k-points) on 4 vCPUs (Intel Xeon), summing to 88 s.", "BoltzTraP2, band interpolation and search for valleys (18 atoms, 11 bands, 63 irreducible k-points): 2 s on 4 vCPUs (AMD EPYC).", "Together these used 57 vCPU-minutes."]}}